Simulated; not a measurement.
{"formula": "NiCu2", "space_group": "Cmcm", "property": "relaxed structure and formation energy", "method": {"name": "r²SCAN", "program": "dft", "known_error": "On alloys and other crystals with few anions or none in our tests, it missed measured formation enthalpies by 0.05 eV per atom and volumes by 1.5% on average. Its competing phases and elements may have used any of our builds. Put on one zero, their energies agreed within 0.13 meV per atom in nine of ten, but about one magnetic run in fifty ended in another state."}, "notes": ["A learned potential took the relaxation's first steps, and DFT finished it. No distortion of lower symmetry was looked for, except any that an order of spins or orbitals brings, so the crystal may be unstable against one.", "The hull is built from a list of measured and predicted phases of these elements, in the same method. Most of those were relaxed by a learned potential and then loosely by DFT, which in a few left the potential's cell as it was.", "In our tests the cohesive energies of 22 transition metals missed by 0.4 eV per atom on average, and a compound carries its elements' errors in proportion.", "The states at the Fermi level are averaged over about 0.1 eV.", "The formation energy is relative to ferromagnetic fcc Ni and fcc Cu."], "caution": "Some of these results are doubtful; see the notes after them.", "values": {"formation_energy_eV_per_atom": 0.047, "energy_above_hull_meV_per_atom": 47, "cohesive_energy_eV_per_atom": 4.1, "band_gap_eV": 0.0, "states_at_fermi_level_per_eV_per_atom": 0.38, "unenhanced_sommerfeld_coefficient_mJ_per_K2_per_mol_of_atoms": 0.9, "density_g_per_cm3": 9.3, "volume_Å3_per_atom": 11.06, "magnetic_order": "none", "dimensions_of_bonding": 3, "is_polar": false, "nearest_neighbours_Å": {"Cu–Cu": 2.47, "Ni–Cu": 2.47}, "neighbours": {"Ni": "10 Cu (2 at 2.47, 2 at 2.50 and 6 at 2.51 Å) and 2 Ni at 2.48 Å [anticuboctahedron]", "Cu": "7 Cu at 2.47 to 2.52 Å and 5 Ni (1 at 2.47, 1 at 2.50 and 3 at 2.51 Å) [anticuboctahedron]"}, "lowest_mixture_of_other_formulas": [{"formula": "Cu", "share_of_atoms": 0.667}, {"formula": "Ni", "share_of_atoms": 0.333}], "energy_above_that_mixture_meV_per_atom": 47}, "structure": {"cell": {"a": 7.477, "b": 4.327, "c": 4.102}, "sites": [["Ni", "4c", 0, 0.1606, 0.25], ["Cu", "8g", 0.1652, 0.6661, 0.25]], "relaxed_in": "r²SCAN", "before_relaxation": {"source": "a calculated one from the Alexandria database", "space_group": "Cmcm", "cell": {"a": 7.593, "b": 4.378, "c": 4.158}, "sites": [["Ni", "4c", 0, 0.1611, 0.25], ["Cu", "8g", 0.165, 0.6667, 0.25]]}}, "notes_on_the_results": {"notes": ["Another structure of this formula, one from Alexandria in space group P-3m1, lies 26 meV per atom below the crystal. That structure has a formation energy of 0.021 eV per atom and 11.0 Å³ per atom, and is listed with 3 atoms in its primitive cell. On its own mesh of k-points, that structure's gap is zero in r²SCAN.", "No lower state came from starting with parallel or opposed spins."]}, "run_times": {"relaxation_and_ground_state": ["The learned potential PET-OMat, first guess at the structure, which DFT may not use (6 atoms): 7 s on 4 vCPUs (Intel Xeon).", "r²SCAN single point, 10 runs: from 9 s (6 atoms, 504 k-points, light settings) to 52 s (12 atoms, 252 k-points, spin-polarised, light settings) on 4 vCPUs (Intel Xeon), summing to 4.0 min.", "r²SCAN single point, 2 runs (12 atoms, 256 k-points, spin-polarised, light settings): 13 to 20 s each on 16 vCPUs (Intel Xeon).", "r²SCAN relaxation (6 atoms, 560 k-points, 7 steps): 22 s on 4 vCPUs (Intel Xeon).", "r²SCAN single point with band energies (6 atoms, 672 k-points, bands at 502 k-points): 9 s on 16 vCPUs (Intel Xeon).", "Together these used 29 vCPU-minutes."]}}